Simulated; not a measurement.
{"formula": "NaMnF4", "space_group": "P2_1/c", "property": "surface energy and band edges", "of": {"face": "(0 1 0)", "termination": "F, with F at 0.38 Å and NaMn at 1.14 Å beneath it as cut"}, "method": {"name": "r²SCAN+U (U = 1.7 eV on Mn) on a slab, with HSE06 for the band edges that are marked so", "program": "dft", "known_error": "Magnets with a gap are untested, and on ten faces of other crystals ionisation energies were on average 0.8 eV too low in r²SCAN and 0.4 eV off in HSE06, and up to 1.7 and 1.1 too low. No slab in those tests had a U."}, "notes": ["The slab was started in the crystal's magnetic order, and no other was tried at the face.", "The band edges are the crystal's own, and leave out the face's states in the gap.", "The moments are sizes, for each element's outermost atoms, however deep those lie. Each is within a sphere whose radius is about 0.4 of its atom's shortest bond, so a change in that bond at the face changes the value by that alone.", "The cut parts a slightly buckled plane of atoms, and a face that ends in the whole plane can have very different values.", "The cut breaks 6.4 Mn–F (1.88 Å) and 6.4 Na–F (2.24 Å) bonds per nm², for the two new faces together.", "The slab is bare and stoichiometric. A learned potential (PET-OMat) chose its cut and starting positions, from which r²SCAN+U relaxed it, with its middle held. A reconstruction may have been missed.", "The remaining notes are on the crystal's structure and ground state.", "In our tests on five chlorides and bromides, the gap in r²SCAN with a U was up to 1.5 eV too narrow. We have tested no fluoride, whose gap may be several eV too narrow.", "r²SCAN+U can choose the wrong magnetic order, or give one to a crystal that really has none."], "caution": "Some of these results are doubtful; see the notes after them.", "structure": {"cell": {"a": 5.739, "b": 4.896, "c": 5.793, "beta": 108.79}, "sites": [["Na", "2a", 0, 0, 0], ["Mn", "2d", 0.5, 0, 0.5], ["F", "4e", 0.1943, 0.1551, 0.3854], ["F", "4e", 0.3762, 0.7331, 0.6629]], "relaxed_in": "r²SCAN+U (U = 1.7 eV on Mn)", "starting_structure": "a measured one from the Crystallography Open Database", "slab": {"atoms": 60, "thickness_A": 24.5, "surface_cell": {"a": 5.74, "b": 5.79, "gamma": 108.8}}}, "values": {"surface_energy_J_per_m2": 0.52, "ionisation_energy_eV": 7.73, "electron_affinity_eV": 5.58, "ionisation_energy_hse06_eV": 8.8, "electron_affinity_hse06_eV": 4.9, "gap_at_face_eV": 1.67, "filled_surface_states_above_valence_top_eV": 0.19, "empty_surface_states_below_conduction_bottom_eV": 0.29, "tensile_surface_stress_averaged_over_directions_N_per_m": 0.7, "outer_atoms_move_out_from_slab_middle_A": {"F": 0.0}, "moment_within_spheres_of_topmost_atoms_μB": {"Mn": 3.2}, "their_moment_within_spheres_in_the_crystal_μB": {"Mn": 3.28}}, "ground_state": {"method": "r²SCAN+U", "program": "dft", "energy_above_hull_meV_per_atom": 0, "magnetic_order": "ferromagnetic", "kind_of_order_is_decided_in_this_method": false}, "notes_on_the_results": {"notes": ["In HSE06 the crystal and the slab may have their open shells in different states, so its band edges are less sure.", "In the slab's middle, the orbitals that have a U started from the crystal's own filling. Near its faces they went on from a thinner slab's, which had started from that too. The free atoms were slightly shaken. Some or all of the outer Mn ions ended in another filling than the crystal's. The outer ions' other fillings weren't searched, and one may lie lower.", "Another cut of this face gives 0.58 J/m².", "The remaining notes are on the crystal's structure and ground state.", "The magnetic order is undecided, since the lowest states are too close to rank with confidence.", "The gap depends on the order: in r²SCAN+U and on the same k-points, another state, with opposed spins and no net moment, has a gap that is 0.06 eV wider."]}, "run_times": {"this_property": ["The learned potential PET-OMat, first guess at the structure, which DFT may not use (12 atoms): 7 s on 4 vCPUs (Intel Xeon).", "The learned potential PET-OMat, screening and relaxations of candidate slabs, 3 runs (at most 96 atoms): from 76 s (1 face) to 5.8 min (13 faces) on 16 vCPUs (AMD EPYC), summing to 8.8 min.", "r²SCAN+U relaxation in a fixed cell, 11 runs (spin-polarised): from 15 s (12 atoms, 90 k-points, 5 steps) to 96 s (60 atoms, 12 k-points, cell with vacuum, 6 steps) on 16 vCPUs (AMD EPYC), summing to 8.8 min.", "r²SCAN+U single point, 3 runs (12 atoms, spin-polarised): from 8 s (100 k-points) to 12 s (80 k-points) on 4 vCPUs (AMD EPYC), summing to 31 s.", "r²SCAN+U single point, 12 runs (spin-polarised, cell with vacuum): from 13 s (24 atoms, 9 k-points) to 66 s (60 atoms, 16 k-points) on 16 vCPUs (AMD EPYC), summing to 6.9 min.", "r²SCAN+U single point with band energies, 4 runs (spin-polarised, cell with vacuum): from 95 s (36 atoms, 20 k-points, bands at 38 k-points) to 2.7 min (60 atoms, 16 k-points, bands at 38 k-points) on 16 vCPUs (AMD EPYC), summing to 9.3 min.", "r²SCAN+U single point with band energies (12 atoms, 54 k-points, bands at 1 k-point, spin-polarised): 6 s on 4 vCPUs (AMD EPYC).", "HSE06 single point with band energies (12 atoms, 54 k-points, bands at 3 k-points, spin-polarised): 21 s on 16 vCPUs (AMD EPYC).", "HSE06 single point, 4 runs (spin-polarised, cell with vacuum): from 7.4 min (24 atoms, 9 k-points) to 32 min (36 atoms, 9 k-points) on 16 vCPUs (AMD EPYC), summing to 88 min.", "Together these used 33 vCPU-hours.", "These runs were for 4 cuts of its faces together."]}}